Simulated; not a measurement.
{"formula": "ZrBi3", "space_group": "Cmcm", "property": "plasma frequency and Fermi velocity", "method": {"name": "r²SCAN+rVV10", "program": "The DFT code and BoltzTraP2 26.3.1", "known_error": "In our tests on 28 metals, its plasma frequencies missed the measured ones by 13% in the median and were mostly too high, most of all in the magnets Fe and FeSn, at 1.7 and 2.6 times the measured."}, "notes": ["BoltzTraP2 interpolated the bands from 1158 irreducible k-points. The sums over the Fermi surface are at 300 K, without spin–orbit coupling. The plasma frequency is Drude's, unscreened. All electrons are taken to have one mean free path λ, which isn't calculated. Correlations that make electrons heavier are left out."], "values": {"plasma_frequency_eV": 3.89, "rms_fermi_velocity_1e5_m_per_s": 5.96, "resistivity_times_mean_free_path_1e-16_ohm_m2": 21.5, "lowest_plasma_frequency_eV": 3.14, "highest_plasma_frequency_eV": 4.82, "resistivity_times_mean_free_path_along_best_axis_1e-16_ohm_m2": 15.3, "resistivity_times_mean_free_path_along_worst_axis_1e-16_ohm_m2": 27.7}, "structure": {"cell": {"a": 4.102, "b": 10.854, "c": 9.984}, "sites": [["Zr", "4c", 0, 0.2277, 0.25], ["Bi", "4c", 0, 0.9362, 0.25], ["Bi", "8f", 0, 0.3612, 0.5289]], "relaxed_in": "r²SCAN+rVV10", "starting_structure": "a calculated one from the Alexandria database"}, "ground_state": {"method": "r²SCAN+rVV10", "program": "dft", "energy_above_hull_meV_per_atom": 53, "magnetic_order": "none"}, "notes_on_the_results": {"notes": ["The plasma frequency is 4.82 eV along c, 3.51 along a and 3.14 along b, with a root mean square of 3.89. On their own k-mesh, these sums have 0.45 states per eV and atom at the Fermi level.", "The resistivity times λ is 15.3 × 10⁻¹⁶ Ω m² along c, 26.2 along a and 27.7 along b, with a harmonic mean of 21.5.", "The remaining notes are on the crystal's structure and ground state.", "Spin–orbit coupling takes the ground state's density of states at the Fermi level from 0.44 to 0.58 per eV per atom."]}, "run_times": {"this_property": ["r²SCAN+rVV10 single point with band energies, 7 runs (8 atoms, 192 k-points): from 7 s (bands at 78 k-points) to 30 s (bands at 1,158 k-points) on 16 vCPUs (AMD EPYC), summing to 2.1 min.", "BoltzTraP2, band interpolation and Boltzmann transport, 4 runs (8 atoms, 6 bands): from 6 s (171 irreducible k-points) to 11 s (1,158 irreducible k-points) on 4 vCPUs (AMD EPYC), summing to 35 s.", "Together these used 36 vCPU-minutes."]}}